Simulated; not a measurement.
{"formula": "Hf3V8Sn", "space_group": "P3m1", "property": "magnetic ground state among collinear orders", "method": {"name": "r²SCAN", "program": "dft", "known_error": "On metals of V to Ni other than oxides and halides in our tests, it told rightly whether a magnet has a net moment or is an antiferromagnet in 82 of 96, made strong magnets' net moments 14% too large on average, and gave moments to 13 of 22 that have no magnetic order. Its competing phases and elements may have used any of our builds. Put on one zero, their energies agreed within 0.13 meV per atom in nine of ten, but about one magnetic run in fifty ended in another state."}, "notes": ["The moments are spins alone, and a site's is that within a sphere whose radius is about 0.4 of its atom's shortest bond.", "A label such as Hf1 counts that element's sites, in the structure's order.", "The values with spin–orbit coupling rest on a further run, with no atom moved and the spins started along c. All the others leave it out.", "Plain r²SCAN's moments in the antiferromagnetic metals that we tested were about right where the measured ones are large, but 1 to 2 μB too high where those are about 2 μB or less. Plain r²SCAN also gives moments, small or large, to many metals that have no magnetic order."], "caution": "Some of these results are doubtful; see the notes after them.", "structure": {"cell": {"a": 5.212, "c": 8.39}, "sites": [["Hf", "1a", 0, 0, 0], ["Hf", "1a", 0, 0, 0.3715], ["Hf", "1b", "1/3", "2/3", 0.4939], ["V", "1c", "2/3", "1/3", 0.4388], ["V", "1c", "2/3", "1/3", 0.9382], ["V", "3d", 0.5006, 0.4994, 0.1825], ["V", "3d", 0.8355, 0.1645, 0.6806], ["Sn", "1b", "1/3", "2/3", 0.8695]], "relaxed_in": "r²SCAN", "starting_structure": "a calculated one from the Alexandria database"}, "values": {"magnetic_order": "antiferromagnetic", "kind_of_order_is_decided_in_this_method": true, "net_moment_μB_per_formula_unit": 0.0, "site_moments_μB": {"Hf1": [0.04, -0.04], "Hf2": [0.04, -0.04], "Hf3": [0.07, -0.07], "V1": [1.3, -1.3], "V2": [1.45, -1.45], "V3": [0.88, -0.88, 0.72, -0.72], "V4": [0.84, -0.84, 0.58, -0.58]}, "with_spin_orbit": {"sizes_of_spin_moments_μB": {"V": {"from": 0.58, "to": 1.44}}}, "without_it_on_the_same_k_points": {"sizes_of_spin_moments_μB": {"V": {"from": 0.58, "to": 1.45}}}, "list_of_orders": [{"order": "the ground state's order (spins opposed in all of the V1–V4 pairs at 2.53 Å, all of the V2–V3 pairs at 2.54 Å, 2/3 of the V4–V4 pairs at 2.57 Å, all of the V1–V3 pairs at 2.61 Å, none of the V4–V4 pairs at 2.62 Å and none of the V1–V2 pairs at 4.22 Å)", "energy_meV_per_magnetic_atom": -5.7}, {"order": "spins opposed in 2/3 of the V1–V4 pairs at 2.53 Å, all of the V2–V3 pairs at 2.54 Å, 2/3 of the V4–V4 pairs at 2.57 Å, all of the V1–V3 pairs at 2.61 Å, 2/3 of the V4–V4 pairs at 2.62 Å and none of the V1–V2 pairs at 4.22 Å", "energy_meV_per_magnetic_atom": -2.4}, {"order": "spins opposed in 1/3 of the V1–V4 pairs at 2.53 Å, all of the V2–V3 pairs at 2.54 Å, 2/3 of the V4–V4 pairs at 2.57 Å, all of the V1–V3 pairs at 2.61 Å, 2/3 of the V4–V4 pairs at 2.62 Å and none of the V1–V2 pairs at 4.22 Å (0.2 to 1.2 μB on V)", "energy_meV_per_magnetic_atom": -0.5}, {"order": "spins opposed in all of the V1–V4 pairs at 2.53 Å, all of the V2–V3 pairs at 2.54 Å, none of the V4–V4 pairs at 2.57 Å, all of the V1–V3 pairs at 2.61 Å, none of the V4–V4 pairs at 2.62 Å and none of the V1–V2 pairs at 4.22 Å (0.2 to 1.2 μB on V)", "energy_meV_per_magnetic_atom": 0}]}, "ground_state": {"method": "r²SCAN", "program": "dft", "energy_above_hull_meV_per_atom": 89}, "notes_on_the_results": {"notes": ["By their coarse meshes of k-points, the list's energies can be several meV off.", "Spins are opposed in all of the V1–V4 pairs at 2.54 Å and in all of the V2–V3 pairs at 2.54 Å.", "This is the lowest state found from 52 collinear starts. The list's distances and energies, per V, are from rougher runs with fewer k-points, on the structure relaxed from parallel spins. With the two compared states relaxed and with the full k-points, this state lies 7.6 meV per V below the state that parallel spins led to. Some spins of a parallel start turned over by themselves, so there is no relaxed parallel state to compare with. The list leaves out further states, from +8.0 up.", "In its magnetic order, a distortion strains the crystal by up to 0.3% and shifts atoms by up to 0.03 Å, which is averaged out in the structure that is given."]}}